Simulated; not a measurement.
{"material": "amorphous Ga₁₄Ge₁₁S₇₅", "family": "infrared chalcogenide glasses", "design": {"base": "S", "second": "Ge", "second_percent": 11, "third": "Ga", "third_percent": 14, "fourth": null, "fourth_percent": 0}, "nominal_atomic_percent": {"Ga": 14.0, "Ge": 11.0, "S": 75.0}, "method": "One cell of this glass, which learned potentials quenched from the melt and DFT then relaxed. One cell's values scatter about the glass's. The melts were cooled under a load, which was chosen to bring six trial glasses near their measured densities. So fast a quench leaves more disorder than a real glass has, and the composition may really crystallise or unmix. VASP then calculated the cells in r²SCAN+rVV10 at one k-point, without spin. A cell counts as relaxed if no force is over 0.15 eV/Å. A learned potential proposes how the ions follow a strain or a field, and directions in which it slides are pinned. That can leave one cell's modulus a fifth too high. The moduli are Voigt's averages, an upper bound. Neighbours are counted within 0.4 Å of the sum of their covalent radii but not across four-membered rings, and their means are over the atoms. The mean bond length averages each kind of bond's median. The formation energy is from the elements' crystals and molecules, whose runs had their own cutoff and k-meshes, with no correction. The electrons' responses are plain r²SCAN's. The spectrum is of independent electrons on a finer mesh, with the empty bands raised by HSE06's shift. Tauc's line is fitted where α is 100,000 to 400,000 per cm. The index is at 1550 nm, from that spectrum alone. The index leaves out the defects' absorption, below the Tauc gap or under 0.25 eV in r²SCAN. A nearly gapless cell's index can be a fifth from the others'.", "check_against_measurements": {"summary": "Against measurements on chalcogenide films and glasses, this method's mean error, and its root-mean-square error in a change, were: density 3% low and 4% (32 cases, and 1 with no value); Young's modulus 14% low and 20% (32 cases); index 7% high and 11% (18 cases); dielectric constant κ 4% high and 24% (8 cases, and 2 with no value); Tauc gap 22% low and 29% (27 cases). Over amorphous materials of all sorts, they were 1% high and 2% for 50 bond lengths, and 1% high and 13% for 53 coordination numbers. Between like materials the Tauc gap did no better than predicting no change. There were too few cases to judge dielectric constant κ. No formation energy or thermal conductivity was compared.", "properties": {"density": {"bar": "met", "least_change_taken_as_resolved": "10%"}, "Young's modulus": {"bar": "missed, with an error in a change of 20%, against a bar of 13% and 44% for predicting no change", "least_change_taken_as_resolved": "22%"}, "refractive index": {"bar": "missed, with an error in a change of 11%, against a bar of 3.5% and 22% for predicting no change", "least_change_taken_as_resolved": "13%"}, "mean bond length": {"bar": "missed, with an error in a change of 2.7% among films, against a bar of 2% and 22% for predicting no change", "least_change_taken_as_resolved": "4%"}, "mean coordination number": {"bar": "missed, with an error in a change of 13% (15% among films), against a bar of 10% and 69% for predicting no change", "least_change_taken_as_resolved": "17%"}}, "failed": {"Tauc gap, between like materials": "an error in a change of 29%, against a bar of 9% and 24% for predicting no change"}}, "atoms_in_the_cell": {"Ga": 14, "Ge": 11, "S": 75}, "density_g_per_cm3": 2.643, "youngs_modulus_gpa": 15.621, "mean_coordination": 2.58, "mean_bond_length_angstrom": 2.211, "formation_energy_ev_per_atom": -0.278, "bulk_modulus_gpa": 11.279, "shear_modulus_gpa": 6.154, "failures": [], "structure_from_the_learned_potential": {"cubic_cell_side_angstrom": 13.652, "positions_angstrom": {"Ga": [[11.984, 2.327, 0.26], [11.724, 8.923, 5.699], [2.501, 13.626, 4.904], [0.305, 4.468, 6.835], [0.515, 7.2, 4.2], [3.559, 6.782, 2.05], [1.986, 9.491, 2.194], [5.321, 12.762, 7.442], [4.472, 1.229, 0.784], [1.738, 10.144, 11.392], [6.558, 11.677, 13.21], [9.337, 8.713, 8.228], [4.362, 8.205, 4.419], [8.769, 7.227, 5.052]], "Ge": [[11.064, 5.938, 7.123], [4.914, 5.22, 8.753], [6.178, 8.024, 7.285], [5.227, 1.074, 4.373], [11.811, 1.234, 3.38], [6.044, 2.545, 7.33], [4.765, 11.175, 10.512], [1.809, 3.887, 9.446], [13.542, 5.005, 12.084], [1.192, 1.113, 1.951], [0.525, 7.178, 10.215]], "S": [[7.821, 3.478, 8.377], [6.776, 11.875, 10.968], [4.457, 6.029, 3.946], [0.136, 2.16, 3.644], [6.925, 4.769, 9.691], [0.43, 11.416, 6.671], [10.344, 11.578, 10.098], [8.077, 12.794, 0.845], [12.725, 4.48, 0.383], [7.455, 8.631, 12.191], [7.114, 6.319, 6.272], [10.368, 5.657, 5.054], [6.062, 0.881, 2.344], [13.378, 0.523, 0.417], [0.946, 10.904, 0.819], [11.058, 9.911, 9.17], [6.992, 1.687, 12.057], [4.654, 12.643, 5.202], [10.814, 11.747, 4.03], [10.577, 3.429, 11.037], [1.633, 6.44, 12.013], [10.493, 2.277, 2.006], [5.195, 2.421, 12.644], [9.246, 7.879, 12.823], [7.527, 12.212, 7.217], [4.25, 12.618, 13.592], [10.714, 9.309, 12.626], [5.632, 9.495, 5.712], [2.665, 2.51, 1.116], [6.92, 4.829, 2.031], [1.37, 5.899, 8.505], [10.651, 10.617, 0.546], [0.965, 13.387, 6.644], [4.249, 9.056, 2.239], [6.613, 9.491, 0.197], [1.672, 12.494, 11.369], [3.91, 9.572, 11.708], [9.532, 13.228, 4.672], [8.34, 0.005, 8.447], [7.242, 9.15, 8.863], [1.798, 10.33, 4.326], [2.146, 8.564, 5.323], [6.233, 5.972, 0.415], [8.253, 7.687, 2.886], [8.684, 5.814, 2.176], [4.26, 5.654, 0.199], [3.329, 2.092, 4.764], [0.903, 5.105, 4.805], [9.478, 9.257, 5.948], [10.91, 1.696, 11.944], [0.838, 9.223, 9.526], [4.361, 7.336, 8.437], [12.219, 6.329, 10.817], [11.943, 3.992, 7.648], [8.327, 2.731, 13.276], [1.31, 7.274, 1.977], [0.318, 9.584, 13.032], [9.789, 12.347, 13.471], [9.617, 6.522, 8.67], [8.981, 4.307, 12.27], [4.679, 4.209, 6.825], [12.44, 8.552, 3.669], [4.022, 11.196, 8.467], [10.805, 1.008, 5.384], [10.276, 13.155, 8.723], [2.138, 12.921, 2.78], [12.634, 7.578, 7.22], [3.802, 4.129, 10.344], [4.947, 1.037, 8.51], [0.462, 3.118, 11.022], [1.577, 2.723, 7.607], [12.118, 11.266, 6.491], [6.998, 1.909, 5.417], [3.585, 13.034, 11.606], [12.088, 12.676, 2.727]]}}, "structure_relaxed_by_dft": {"cubic_cell_side_angstrom": 13.797, "positions_angstrom": {"Ga": [[12.306, 2.551, 0.258], [11.873, 9.103, 5.684], [2.487, 0.038, 5.0], [0.367, 4.639, 6.907], [0.584, 7.365, 4.253], [3.683, 6.84, 2.184], [2.107, 9.577, 2.239], [5.284, 12.892, 7.546], [4.513, 1.195, 0.833], [1.649, 10.239, 11.525], [6.414, 11.696, 13.349], [9.539, 8.86, 8.208], [4.412, 8.294, 4.566], [8.874, 7.363, 5.055]], "Ge": [[11.229, 6.08, 7.073], [5.156, 5.236, 8.89], [6.354, 8.151, 7.42], [5.235, 1.019, 4.438], [11.946, 1.33, 3.328], [6.156, 2.51, 7.381], [4.665, 11.294, 10.647], [1.936, 4.109, 9.478], [0.019, 5.183, 12.149], [1.217, 1.127, 2.034], [0.535, 7.35, 10.237]], "S": [[7.994, 3.427, 8.358], [6.701, 11.926, 11.112], [4.511, 6.097, 4.135], [0.157, 2.192, 3.714], [7.145, 4.572, 9.814], [0.382, 11.614, 6.523], [10.192, 11.605, 10.148], [8.068, 12.655, 0.863], [13.126, 4.681, 0.366], [7.573, 8.808, 12.194], [7.371, 6.418, 6.498], [10.52, 5.828, 5.004], [6.063, 0.723, 2.414], [13.542, 0.606, 0.458], [1.061, 10.975, 0.822], [11.18, 10.098, 9.214], [6.978, 1.436, 12.259], [4.615, 12.766, 5.307], [10.936, 11.959, 3.964], [10.312, 3.634, 11.532], [1.719, 6.667, 12.013], [10.759, 2.55, 1.969], [5.268, 2.363, 12.811], [9.223, 7.822, 12.854], [7.532, 12.32, 7.292], [4.222, 12.723, 13.754], [10.811, 9.182, 12.821], [5.758, 9.565, 5.822], [2.713, 2.494, 1.183], [7.009, 4.905, 1.945], [1.463, 6.115, 8.521], [10.503, 10.449, 0.562], [0.925, 13.567, 6.703], [4.4, 9.091, 2.334], [6.624, 9.438, 0.095], [1.598, 12.596, 11.545], [3.832, 9.64, 11.796], [9.672, 13.381, 4.729], [8.266, 13.725, 8.563], [7.466, 9.413, 8.88], [1.969, 10.456, 4.364], [2.198, 8.704, 5.428], [6.203, 5.809, 0.241], [8.161, 7.842, 2.961], [8.686, 6.039, 2.134], [4.205, 5.616, 0.321], [3.387, 2.127, 4.849], [0.804, 5.228, 4.807], [9.608, 9.415, 5.929], [11.376, 1.998, 11.996], [0.792, 9.415, 9.585], [4.637, 7.387, 8.653], [12.395, 6.463, 10.904], [12.118, 4.177, 7.7], [8.385, 2.017, 13.645], [1.43, 7.369, 2.037], [0.306, 9.653, 13.246], [9.672, 12.184, 13.514], [9.727, 6.633, 8.621], [8.936, 3.889, 13.092], [4.849, 4.248, 6.948], [12.674, 8.746, 3.674], [4.003, 11.308, 8.571], [10.954, 1.047, 5.345], [10.217, 13.278, 8.898], [2.082, 13.062, 2.905], [12.73, 7.773, 7.274], [3.908, 4.287, 10.469], [5.054, 1.054, 8.632], [0.566, 3.323, 11.034], [1.669, 2.901, 7.668], [12.218, 11.512, 6.374], [7.05, 1.823, 5.461], [3.508, 13.143, 11.757], [12.1, 12.935, 2.582]]}}, "run_times": ["melt and quench on a learned NEP in LAMMPS, and an anneal on PET-MAD-S 1.6, 6 runs (100 atoms): 1,273 to 1,361 s each on 4 vCPUs (AMD EPYC).", "r²SCAN+rVV10 relaxation in VASP, 6 runs (100 atoms): 1,277 to 6,915 s each on 16 vCPUs (AMD EPYC, Intel Xeon).", "a step, with no result, 4 runs: 151 to 519 s each on 16 vCPUs (AMD EPYC).", "r²SCAN+rVV10 elastic constants in VASP, 6 runs (100 atoms): 1,118 to 4,821 s each on 16 vCPUs (AMD EPYC, Intel Xeon).", "HSE06 levels in VASP, 4 runs (100 atoms): 237 to 1,889 s each on 16 vCPUs (AMD EPYC).", "r²SCAN optical spectrum in VASP, 4 runs (100 atoms): 504 to 1,028 s each on 16 vCPUs (AMD EPYC, Intel Xeon)."]}